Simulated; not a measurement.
{"formula": "RbFe2AuI8", "space_group": "C2/m", "property": "relaxed structure and formation energy", "method": {"name": "r²SCAN+U+rVV10 (U = 2.5 eV on Fe)", "program": "our DFT code", "known_error": "On oxides and halides with a U in our tests, it missed measured formation enthalpies by 0.03 eV per atom and volumes by 2% on average. Its competing phases and elements may have used any of our builds. Put on one zero, their energies agreed within 0.13 meV per atom in nine of ten, but about one magnetic run in fifty ended in another state."}, "notes": ["The values with spin–orbit coupling rest on a further run, with no atom moved and the spins started along c. All the others leave it out. In our tests on six compounds, our DFT code and VASP differed by 0.01 eV per atom on average in the coupling's effect on the formation energy.", "The hull is built from a list of measured and predicted phases of these elements, in the same method. Most of those were relaxed by a learned potential and then loosely by DFT, which in a few left the potential's cell as it was.", "The energies of the metals with a U, and of O₂, F₂ and Cl₂, each have a shift that is fitted to measured formation enthalpies.", "A label such as I1 counts that element's sites, in the structure's order.", "The formation energy is relative to bcc Rb, Fe's fitted energy, fcc Au and solid I₂.", "Our list of phases has no other structure of this formula, so none was compared.", "In our tests on five chlorides and bromides, the gap in r²SCAN with a U was up to 1.5 eV too narrow.", "r²SCAN+U+rVV10 can choose the wrong magnetic order, or give one to a crystal that really has none."], "caution": "Some of these results are doubtful; see the notes after them.", "structure": {"cell": {"a": 11.242, "b": 8.381, "c": 10.473, "beta": 99.52}, "sites": [["Rb", "2a", 0, 0, 0], ["Fe", "4i", 0.3879, 0, 0.7247], ["Au", "2c", 0, 0, 0.5], ["I", "4i", 0.2394, 0, 0.5005], ["I", "4i", 0.3113, 0, 0.941], ["I", "8j", 0.0278, 0.2581, 0.7141]], "relaxed_in": "r²SCAN+U+rVV10 (U = 2.5 eV on Fe)", "before_relaxation": {"source": "a calculated one from the Alexandria database", "space_group": "C2/m", "cell": {"a": 11.698, "b": 8.984, "c": 11.265, "beta": 103.63}, "sites": [["Rb", "2a", 0, 0, 0], ["Fe", "4i", 0.3804, 0, 0.7349], ["Au", "2c", 0, 0, 0.5], ["I", "4i", 0.2287, 0, 0.5192], ["I", "4i", 0.2958, 0, 0.9218], ["I", "8j", 0.0078, 0.2701, 0.735]]}}, "values": {"formation_energy_eV_per_atom": -0.409, "energy_above_hull_meV_per_atom": 122, "band_gap_eV": 0.4, "gap_is_direct": false, "least_direct_gap_eV": 0.48, "density_g_per_cm3": 4.81, "volume_Å3_per_atom": 40.55, "magnetic_order": "antiferromagnetic", "kind_of_order_is_decided_in_this_method": true, "net_moment_μB_per_formula_unit": 0.0, "formation_energy_with_spin_orbit_eV_per_atom": -0.395, "band_gap_with_spin_orbit_eV": 0.31, "dimensions_of_bonding": 3, "is_polar": false, "nearest_neighbours_Å": {"Fe–I": 2.55, "Au–I": 2.69, "Rb–I": 3.65}, "neighbours": {"Rb": "6 I (2 at 3.65 and 4 at 3.75 Å)", "Fe": "4 I (1 at 2.55, 2 at 2.58 and 1 at 2.65 Å) [FeI₄ tetrahedron, angles 104 to 122°]", "Au": "6 I (2 at 2.69 and 4 at 3.09 Å, the nearest two 180° apart)", "I1": "1 Fe at 2.65 Å and 1 Au at 2.69 Å (Fe–I–Au 119°)", "I2": "1 Fe at 2.55 Å and 1 Rb at 3.65 Å", "I3": "1 Fe at 2.58 Å, 1 Au at 3.09 Å (Fe–I–Au 126°) and 1 Rb at 3.75 Å"}, "lowest_mixture_of_other_formulas": [{"formula": "FeI2", "space_group": "C2/m", "share_of_atoms": 0.5, "formation_energy_eV_per_atom": -0.431, "structure_is_from": "the Materials Project"}, {"formula": "RbAuI3", "space_group": "P2_1/c", "share_of_atoms": 0.278, "formation_energy_eV_per_atom": -0.756, "structure_is_by_analogy": true}, {"formula": "AuI3", "space_group": "P2_1/c", "share_of_atoms": 0.111, "formation_energy_eV_per_atom": -0.049, "structure_is_by_analogy": true}, {"formula": "RbI3", "space_group": "Pnma", "share_of_atoms": 0.111, "formation_energy_eV_per_atom": -0.905, "structure_is_from": "the Materials Project"}], "energy_above_that_mixture_meV_per_atom": 122}, "notes_on_the_results": {"notes": ["DFT reaches this structure both by itself and after a learned potential has taken the relaxation's first steps. No distortion of lower symmetry was looked for, except any that an order of spins or orbitals brings, so the crystal may be unstable against one.", "Through its 4 I, Fe shares corners with 3 Au. Through its 6 I, Au shares corners with 6 Fe. That count leaves out Rb.", "The RbAuI₃ in the mixture lies 3 meV per atom below a measured form, which is in space group C2/m (COD 2206809).", "Occupations of the d shells' natural orbitals, out of 1 for each spin, with U = 2.5 eV on Fe: Fe, majority 1.00 × 5 and minority 0.60, 0.26, 0.18, 0.12, 0.07.", "The electrons with a U may settle in several states, and this is the lowest that a search found in this cell.", "The band gap is indirect, from the zone-boundary point k = (1, 0, 0) to the zone-boundary point k = (0.5, 0.5, −0.5). The least direct gap lies at a point near k = (0.97, 0.12, 0.05). Here k is in the reciprocal axes of the conventional cell.", "Spin–orbit coupling changes the gap by at most a third, and on average narrows the direct gaps by under a third of the least one, so the bands are taken not to be inverted by it."]}, "run_times": {"relaxation_and_ground_state": ["The learned potential PET-OMat, first guess at the structure, which DFT may not use (12 atoms): 6 s on 4 vCPUs (AMD EPYC).", "Our DFT code, r²SCAN+U+rVV10 single point, 6 runs (12 atoms): from 13 s (30 k-points, light settings) to 37 s (18 k-points, spin-polarised) on 4 vCPUs (Intel Xeon), summing to 2.3 min.", "Our DFT code, r²SCAN+U+rVV10 single point, 23 runs (spin-polarised): from 7 s (12 atoms, 30 k-points, light settings) to 32 s (24 atoms, 16 k-points, light settings) on 16 vCPUs (Intel Xeon), summing to 7.1 min.", "Our DFT code, r²SCAN+U+rVV10 relaxation, 7 runs (12 atoms, spin-polarised): from 13 s (24 k-points, 2 steps) to 3.3 min (48 k-points, 11 steps) on 16 vCPUs (Intel Xeon), summing to 5.8 min.", "Our DFT code, r²SCAN+U+rVV10 search for the lowest filling of the orbitals (12 atoms, 9 k-points, spin-polarised, light settings): 94 s on 4 vCPUs (Intel Xeon).", "Our DFT code, r²SCAN+U+rVV10 single point with band energies, 4 runs (12 atoms, spin-polarised): from 19 s (30 k-points, bands at 14 k-points) to 92 s (96 k-points, bands at 27 k-points) on 16 vCPUs (Intel Xeon), summing to 4.0 min.", "Our DFT code, r²SCAN+U+rVV10+SOC single point with band energies, 2 runs (12 atoms, 30 k-points): 69 s (with a search for the band edges over many further k-points) and 94 s (bands at 14 k-points) on 16 vCPUs (Intel Xeon).", "Together these used 5.5 vCPU-hours."]}}